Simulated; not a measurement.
{"formula": "MgZnGe2O6", "space_group": "C2/c", "property": "band gap", "method": {"name": "HSE06, without phonons or spin–orbit coupling, but for the values that name the coupling", "program": "dft"}, "notes": ["Coordinates of k are in the reciprocal axes of the conventional cell."], "structure": {"cell": {"a": 9.701, "b": 9.017, "c": 5.175, "beta": 102.51}, "sites": [["Mg", "4e", 0, 0.0931, 0.25], ["Zn", "4e", 0, 0.7343, 0.25], ["Ge", "8f", 0.1998, 0.4067, 0.2802], ["O", "8f", 0.1164, 0.0873, 0.6323], ["O", "8f", 0.1168, 0.2551, 0.1152], ["O", "8f", 0.1401, 0.4327, 0.5823]], "relaxed_in": "r²SCAN", "starting_structure": "a calculated one from the Alexandria database"}, "values": {"band_gap_eV": 4.39, "gap_type": "indirect", "valence_top_at": "zone-boundary point k = (1, 0, 0)", "conduction_bottom_at": "Γ", "least_direct_gap_eV": 4.56, "least_direct_gap_at": "Γ", "band_gap_with_spin_orbit_eV": 4.39}, "ground_state": {"method": "r²SCAN", "program": "dft", "energy_above_hull_meV_per_atom": 20, "band_gap_eV": 3.22, "magnetic_order": "none"}, "notes_on_the_results": {"notes": ["Spin–orbit coupling doesn't change the gap in r²SCAN on this structure, and so is taken not to change HSE06's."], "on_the_method": {"known_error": "In our tests on crystals other than halides to which it gave 4 to 6 eV, HSE06 missed 14 measured band gaps by 0.4 eV on average, nearly always too narrow, and 28 edges of absorption by as much, either way."}}, "run_times": {"this_property": ["HSE06 single point with band energies (20 atoms, 24 k-points, bands at 3 k-points): 18 s on 16 vCPUs (AMD EPYC).", "r²SCAN+SOC single point with band energies (20 atoms, 48 k-points, with a search for the band edges over many further k-points): 16 s on 16 vCPUs (AMD EPYC).", "Together these used 9.1 vCPU-minutes.", "Of these, the runs added for a study of the band edges with spin–orbit coupling (methods run: r²SCAN+SOC) used 4.3 vCPU-minutes.", "A calculation may also rest on runs that weren't added for it."]}}